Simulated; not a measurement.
{"material": "amorphous Si₇₆C₂₄ at 2.525 g/cm³", "family": "covalent amorphous films", "design": {"base": "Si", "second": "C", "second_percent": 24, "third": null, "third_percent": 0, "fourth": null, "fourth_percent": 0, "packing": 104}, "nominal_atomic_percent": {"C": 24.0, "Si": 76.0}, "method": "One cell of this glass, which learned potentials quenched from the melt and DFT then relaxed. One cell's values scatter about the glass's. Springs hindered gas molecules from forming while it was hot, and where there is Si they also hinder any O from bonding to C or H. The density is an input. So fast a quench leaves far more dangling bonds than a real film has, and the composition may really crystallise or unmix. VASP then calculated the cells in r²SCAN+rVV10 at one k-point, without spin. A cell counts as relaxed if no force is over 0.15 eV/Å. A learned potential proposes how the ions follow a strain or a field, and directions in which it slides are pinned. That can leave one cell's modulus a fifth too high. The moduli are Voigt's averages, an upper bound. Neighbours are counted within 0.4 Å of the sum of their covalent radii but not across four-membered rings, and their means are over the atoms other than hydrogen. The mean bond length averages each kind of bond's median, and leaves out bonds to hydrogen. The formation energy is from the elements' crystals and molecules, whose runs had their own cutoff and k-meshes, with no correction. The electrons' responses are plain r²SCAN's. The spectrum is of independent electrons on a finer mesh, with the empty bands raised by HSE06's shift. The index is at 633 nm, from ε∞ in a finite field, with that spectrum's dispersion. A defect's absorption can pull a cell's index below √ε∞.", "check_against_measurements": {"summary": "Against measurements on deposited films, at their measured densities, this method's mean error, and its root-mean-square error in a change, were: Young's modulus 15% high and 31% (9 cases, and 4 with no value); index 31% high and 76% (10 cases, and 7 with no value); dielectric constant κ 4% low and 23% (13 cases, and 1 with no value). Over amorphous materials of all sorts, they were 1% high and 2% for 50 bond lengths, and 1% high and 13% for 53 coordination numbers. The index did no better than predicting no change. No formation energy or thermal conductivity was compared.", "properties": {"Young's modulus": {"bar": "missed, with an error in a change of 31%, against a bar of 22% and 143% for predicting no change", "least_change_taken_as_resolved": "37%"}, "dielectric constant κ": {"bar": "missed, with an error in a change of 23%, against a bar of 15% and 40% for predicting no change", "least_change_taken_as_resolved": "27%"}, "mean bond length": {"bar": "missed, with an error in a change of 2.7% among films, against a bar of 2% and 22% for predicting no change", "least_change_taken_as_resolved": "4%"}, "mean coordination number": {"bar": "missed, with an error in a change of 13% (15% among films), against a bar of 10% and 69% for predicting no change", "least_change_taken_as_resolved": "17%"}}, "failed": {"refractive index": "an error in a change of 76%, against a bar of 3.5% and 18% for predicting no change"}}, "atoms_in_the_cell": {"C": 24, "Si": 76}, "density_g_per_cm3": 2.525, "youngs_modulus_gpa": 157.746, "mean_coordination": 3.94, "mean_bond_length_angstrom": 2.16, "formation_energy_ev_per_atom": 0.25, "pressure_gpa": -2.182, "bulk_modulus_gpa": 93.262, "shear_modulus_gpa": 64.751, "hse06_gap_between_levels_at_gamma_ev": 0.337, "failures": ["It gave no response to a field. Its ε∞ was very uneven or far too large, as a level in the gap can make it, and is left out."], "structure_from_the_learned_potential": {"cubic_cell_side_angstrom": 11.68, "positions_angstrom": {"C": [[5.282, 7.768, 8.191], [9.929, 7.388, 1.556], [9.317, 10.314, 1.898], [9.065, 11.061, 7.382], [7.186, 8.347, 0.637], [7.515, 5.314, 9.003], [9.87, 3.886, 10.532], [8.393, 8.046, 7.855], [7.736, 5.346, 0.577], [6.667, 6.566, 6.129], [7.075, 11.422, 0.807], [9.597, 6.917, 10.542], [8.986, 9.836, 10.428], [8.602, 2.503, 1.225], [10.547, 5.447, 8.035], [8.725, 0.98, 10.18], [6.743, 10.574, 8.669], [7.896, 5.213, 4.093], [8.564, 1.6, 5.166], [9.035, 2.785, 7.738], [10.766, 3.871, 5.141], [6.302, 9.605, 5.897], [7.774, 8.25, 3.59], [9.848, 6.925, 5.354]], "Si": [[6.495, 7.689, 2.306], [2.542, 4.728, 7.927], [8.169, 9.948, 0.421], [6.221, 0.512, 7.797], [0.944, 4.169, 4.537], [8.433, 11.142, 9.265], [6.662, 4.764, 5.543], [11.514, 8.834, 8.193], [10.515, 5.641, 2.072], [5.251, 2.405, 8.725], [6.969, 6.831, 7.968], [6.755, 9.726, 4.068], [7.742, 1.341, 11.659], [10.59, 3.774, 7.043], [4.605, 6.429, 11.098], [10.17, 2.124, 4.5], [3.145, 2.098, 4.267], [3.34, 1.227, 9.794], [10.773, 8.582, 4.894], [5.023, 11.05, 6.17], [3.263, 10.578, 9.175], [2.754, 10.667, 6.821], [1.612, 7.609, 9.282], [7.667, 9.759, 7.24], [1.086, 5.086, 2.344], [7.04, 2.803, 2.246], [2.132, 1.492, 2.131], [10.869, 9.76, 10.437], [9.317, 2.462, 9.522], [5.284, 10.796, 0.816], [9.198, 8.322, 9.461], [3.599, 0.666, 0.421], [7.995, 6.94, 4.865], [10.636, 10.404, 6.534], [2.678, 5.269, 5.682], [3.817, 6.704, 8.894], [0.91, 11.334, 2.965], [7.808, 11.305, 2.591], [4.944, 2.571, 1.176], [9.8, 5.253, 4.305], [7.293, 3.809, 7.771], [5.54, 8.641, 11.412], [8.474, 7.01, 0.389], [1.696, 9.007, 5.338], [1.094, 2.707, 7.574], [4.428, 4.075, 4.654], [3.02, 6.215, 1.259], [8.389, 1.145, 6.886], [6.933, 5.256, 2.367], [0.123, 3.735, 10.669], [1.02, 1.768, 9.713], [3.403, 7.411, 5.09], [5.038, 0.693, 4.285], [5.376, 9.418, 9.222], [9.388, 5.38, 9.515], [7.239, 1.413, 4.013], [0.548, 3.093, 1.298], [10.049, 7.098, 7.193], [1.954, 1.122, 6.075], [9.175, 4.153, 0.586], [2.218, 10.236, 11.293], [3.972, 7.73, 2.774], [5.379, 7.948, 6.287], [10.786, 11.464, 1.535], [4.729, 10.433, 3.048], [0.017, 0.352, 5.084], [6.057, 2.801, 10.855], [0.575, 5.498, 8.976], [10.211, 1.992, 2.103], [1.638, 7.873, 11.622], [2.526, 9.623, 3.235], [6.588, 5.05, 10.752], [4.613, 4.58, 2.355], [9.522, 8.712, 2.829], [10.984, 7.73, 0.013], [0.303, 11.597, 11.109]]}}, "structure_relaxed_by_dft": {"cubic_cell_side_angstrom": 11.68, "positions_angstrom": {"C": [[5.273, 7.749, 8.191], [9.939, 7.398, 1.552], [9.301, 10.328, 1.887], [9.071, 11.056, 7.381], [7.166, 8.352, 0.639], [7.503, 5.305, 9.018], [9.867, 3.888, 10.528], [8.38, 8.041, 7.86], [7.744, 5.344, 0.603], [6.662, 6.566, 6.118], [7.052, 11.442, 0.79], [9.595, 6.92, 10.543], [8.964, 9.838, 10.418], [8.622, 2.513, 1.235], [10.542, 5.455, 8.037], [8.747, 0.979, 10.172], [6.738, 10.578, 8.657], [7.902, 5.201, 4.084], [8.593, 1.601, 5.166], [9.046, 2.77, 7.742], [10.791, 3.881, 5.13], [6.294, 9.6, 5.895], [7.751, 8.243, 3.571], [9.842, 6.939, 5.35]], "Si": [[6.442, 7.694, 2.298], [2.5, 4.729, 7.924], [8.147, 9.963, 0.409], [6.216, 0.507, 7.785], [1.027, 4.071, 4.537], [8.428, 11.145, 9.253], [6.678, 4.747, 5.534], [11.486, 8.817, 8.172], [10.527, 5.647, 2.069], [5.255, 2.362, 8.769], [6.957, 6.824, 7.967], [6.74, 9.735, 4.074], [7.755, 1.36, 11.648], [10.588, 3.786, 7.033], [4.6, 6.43, 11.114], [10.207, 2.127, 4.491], [3.082, 2.127, 4.282], [3.324, 1.206, 9.801], [10.752, 8.607, 4.881], [5.017, 11.065, 6.145], [3.285, 10.543, 9.142], [2.76, 10.64, 6.805], [1.612, 7.657, 9.273], [7.667, 9.753, 7.238], [1.102, 5.104, 2.37], [7.078, 2.784, 2.281], [2.114, 1.506, 2.134], [10.846, 9.745, 10.428], [9.352, 2.453, 9.519], [5.244, 10.806, 0.825], [9.163, 8.319, 9.47], [3.595, 0.724, 0.431], [7.987, 6.945, 4.86], [10.636, 10.414, 6.527], [2.692, 5.269, 5.691], [3.806, 6.717, 8.92], [0.912, 11.328, 2.936], [7.784, 11.319, 2.569], [4.992, 2.566, 1.225], [9.816, 5.259, 4.301], [7.306, 3.8, 7.752], [5.518, 8.665, 11.417], [8.472, 7.017, 0.396], [1.688, 8.992, 5.351], [1.083, 2.669, 7.541], [4.45, 4.054, 4.719], [3.051, 6.168, 1.265], [8.395, 1.136, 6.88], [6.919, 5.263, 2.385], [0.13, 3.775, 10.681], [1.01, 1.799, 9.701], [3.387, 7.403, 5.128], [5.033, 0.744, 4.268], [5.393, 9.404, 9.225], [9.376, 5.378, 9.514], [7.254, 1.395, 4.04], [0.56, 3.133, 1.281], [10.039, 7.097, 7.194], [1.984, 1.091, 6.084], [9.189, 4.159, 0.58], [2.218, 10.169, 11.242], [3.943, 7.703, 2.796], [5.366, 7.941, 6.287], [10.787, 11.461, 1.505], [4.739, 10.478, 3.063], [0.039, 0.354, 5.068], [6.06, 2.799, 10.885], [0.566, 5.538, 8.983], [10.249, 1.999, 2.09], [1.664, 7.829, 11.624], [2.552, 9.656, 3.256], [6.594, 5.053, 10.774], [4.577, 4.562, 2.42], [9.505, 8.714, 2.82], [10.995, 7.749, 0.004], [0.329, 11.576, 11.054]]}}, "run_times": ["melt and quenches on learned NEPs in LAMMPS, and an anneal on PET-MAD-S 1.6, 6 runs (100 atoms): 3,914 to 5,469 s each on 4 vCPUs (AMD EPYC).", "r²SCAN+rVV10 relaxation in VASP, 6 runs (100 atoms): 258 to 940 s each on 16 vCPUs (AMD EPYC, Intel Xeon).", "r²SCAN response to a field in VASP, 3 runs (100 atoms): 958 to 3,242 s each on 16 vCPUs (AMD EPYC, Intel Xeon).", "r²SCAN+rVV10 force constants in VASP, 3 runs (100 atoms): 370 to 1,051 s each on 16 vCPUs (AMD EPYC, Intel Xeon).", "r²SCAN+rVV10 elastic constants in VASP, 6 runs (100 atoms): 897 to 1,772 s each on 16 vCPUs (AMD EPYC).", "HSE06 levels in VASP, 4 runs (100 atoms): 79 to 142 s each on 16 vCPUs (AMD EPYC, Intel Xeon).", "r²SCAN optical spectrum in VASP, 4 runs (100 atoms): 421 to 785 s each on 16 vCPUs (AMD EPYC).", "r²SCAN response to a field in VASP, with no result: 103 s on 16 vCPUs (AMD EPYC)."]}